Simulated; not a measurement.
{"formula": "KAg2SbS4", "space_group": "I-42m", "property": "large polarons", "method": {"name": "r²SCAN+rVV10, by Fröhlich's model and Feynman's solution of it, from the band masses, the Born charges and the vibrations at Γ, with the response to a field in r²SCAN", "program": "dft", "known_error": "In our tests on six simple semiconductors and halides, the electrons' coupling lay within 20% of the value that follows from measurements in five (listed by Devreese, arXiv:cond-mat/0004497) and was half of it in CuCl (whose measured phonon we took from memory), and holes, edges of d or f bands and compounds of Pb, Bi or Po weren't tested."}, "notes": ["Spin–orbit coupling is left out. Where an edge is made of the levels of Sb, other than s levels, it can change that carrier's mass severalfold, and the other values change with the mass.", "Masses are in electron masses, at the polar phonons' energy from each band edge, and α is the Fröhlich coupling. The model leaves out short-range forces, which can trap a carrier whatever its α.", "Here k is in the reciprocal vectors of the cell that is given.", "The remaining notes are on the crystal's structure and ground state.", "r²SCAN+rVV10 puts Cu's and Ag's filled d levels too high, so such a compound's gap is typically 0.6 to 1.1 eV too narrow, and can close."], "caution": "Some of these results are doubtful; see the notes after them.", "values": {"electron_frohlich_coupling": null, "electron_polaron_binding_meV": null, "electron_polaron_mass_m_e": null, "hole_frohlich_coupling": null, "hole_polaron_binding_meV": null, "hole_polaron_mass_m_e": null, "mean_longitudinal_polar_phonon_meV": null}, "structure": {"cell": {"a": 6.865, "c": 8.349}, "sites": [["K", "2a", 0, 0, 0], ["Ag", "4d", 0, 0.5, 0.25], ["Sb", "2b", 0, 0, 0.5], ["S", "8i", 0.1996, 0.1996, 0.3409]], "relaxed_in": "r²SCAN+rVV10", "starting_structure": "a measured one from the Crystallography Open Database"}, "ground_state": {"method": "r²SCAN+rVV10", "program": "dft", "energy_above_hull_meV_per_atom": 8, "magnetic_order": "none"}, "notes_on_the_results": {"notes": ["A vibration at Γ is too near zero to tell whether the crystal would distort. It lies at 11i cm⁻¹, and its kinetic energy is 100% Ag.", "ε∞ is 6.06. What follows is for the undistorted crystal, and leaves out any vibration that stays imaginary with the long wave's own field. By the others, 1/ε∞ − 1/ε₀, as a mean over directions, is 0.0631. The longitudinal polar modes that screen most lie between 5 and 48 meV. One mean stands for them only roughly. Of all this, only ε∞ counts as a value.", "Electrons, at Γ: the conductivity mass is 0.25, and α uses ⟨√m⟩² = 0.26. Summed over the polar modes, α is 0.87, and with a mean phonon of 21 meV the length √(ħ/2mω) is 26.8 Å. The polaron is bound by 18.4 meV, and its mass is 0.30. None of these numbers for the electrons counts as a value, since the crystal may distort.", "Holes, at the zone-boundary point k = (0, 0, 1): the conductivity mass is 0.55, and α uses ⟨√m⟩² = 0.56. Summed over the polar modes, α is 1.31, and with a mean phonon of 21 meV the length √(ħ/2mω) is 18.1 Å. The polaron is bound by 27.7 meV, and its mass is 0.70. None of these numbers for the holes counts as a value, since the crystal may distort.", "With so narrow a calculated gap, ε∞ and a light band's mass can be far off, and the polarons' values with them."]}, "run_times": {"this_property": ["r²SCAN+rVV10 finite-difference Γ-point phonons with their ground state (8 atoms, 5×5×5 k-mesh): 3.0 min on 4 vCPUs (Intel Xeon Platinum 8259CL).", "r²SCAN DFPT permittivity and Born charges with their ground state (8 atoms, 5×5×5 k-mesh, further k-points of its own for the field's response): 24 s on 16 vCPUs (AMD EPYC).", "r²SCAN+rVV10 single point with band energies, 2 runs (8 atoms, 5×5×5 k-mesh, bands at 49 k-points): 15 s each on 4 vCPUs (AMD EPYC).", "Together these used 20 vCPU-minutes."]}}